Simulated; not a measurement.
{"formula": "La3SbO7", "space_group": "Cmcm", "property": "elastic stiffness", "method": {"name": "r²SCAN, from the stresses under strains of about 1% with the atoms relaxed, at 0 K", "program": "dft", "known_error": "In our tests of r²SCAN on semiconductors and insulators without moments, the bulk modulus was typically 6% from the measured one (167 crystals), and the shear modulus 4%, mostly too high (57)."}, "notes": ["The constants are the independent ones, in Voigt's notation, with x along a and y in the plane of a and b.", "The first three moduli are a polycrystal's, as Hill's means of Reuss's and Voigt's bounds, and they give the sound speeds and the Debye temperature. The hydrostatic bulk modulus is a single crystal's, in the limit of zero pressure. The minimum conductivity is Cahill's estimate of what vibrations alone would carry in the same solid fully disordered, at high temperature, and isn't the crystal's.", "An elastically stable crystal can still have unstable vibrations.", "The values leave out spin–orbit coupling.", "The remaining notes are on the crystal's structure and ground state.", "The gap in r²SCAN is typically 20 to 30% too narrow, by our tests."], "caution": "The crystal's structure or ground state is in some doubt; see the notes after the results.", "structure": {"cell": {"a": 11.18, "b": 7.619, "c": 7.765}, "sites": [["La", "4a", 0, 0, 0], ["La", "8g", 0.2275, 0.2969, 0.25], ["Sb", "4b", 0, 0.5, 0], ["O", "4c", 0, 0.4241, 0.25], ["O", "8g", 0.1305, 0.0237, 0.25], ["O", "16h", 0.1243, 0.3167, 0.5346]], "relaxed_in": "r²SCAN", "starting_structure": "a calculated one from the Materials Project"}, "values": {"bulk_modulus_GPa": 129, "shear_modulus_GPa": 68.9, "young_modulus_GPa": 175, "poisson_ratio": 0.27, "elastically_stable": true, "elastic_constants_GPa": {"C11": 258, "C12": 96.3, "C13": 117, "C22": 177, "C23": 52.6, "C33": 238, "C44": 57.9, "C55": 87.6, "C66": 70.6}, "density_g_per_cm3": 6.53, "hydrostatic_bulk_modulus_GPa": 124, "bulk_modulus_bounds_GPa": [124, 134], "shear_modulus_bounds_GPa": [67.3, 70.4], "universal_anisotropy_index": 0.31, "bulk_over_shear_modulus": 1.87, "young_moduli_along_x_y_z_GPa": [171, 141, 185], "linear_compressibilities_along_x_y_z_per_TPa": [1.04, 4.26, 2.75], "longitudinal_sound_speed_km_per_s": 5.81, "transverse_sound_speed_km_per_s": 3.25, "mean_sound_speed_km_per_s": 3.61, "debye_temperature_K": 436, "minimum_lattice_thermal_conductivity_W_per_m_K": 1.1}, "ground_state": {"method": "r²SCAN", "program": "dft", "energy_above_hull_meV_per_atom": 0, "magnetic_order": "none"}, "notes_on_the_results": {"notes": ["The remaining notes are on the crystal's structure and ground state.", "Learned potentials relaxed some other structures of this formula and put them higher, and DFT didn't calculate them, so one may still be lower."]}, "run_times": {"this_property": ["r²SCAN relaxation in a fixed cell for the elastic constants, 7 runs (22 atoms, 60 k-points): from 9 s (1 step) to 22 s (5 steps) on 16 vCPUs (AMD EPYC), summing to 2.2 min."]}}